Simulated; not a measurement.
{"formula": "Sc3CrO6", "space_group": "R-3", "property": "relaxed structure and ground state", "method": {"name": "PBE0", "program": "dft", "in_general": "The crystal is relaxed with density functional theory in a plane-wave PAW code, using PBE0, a hybrid functional with a quarter of exact exchange, with spin. DFT starts from a learned potential's guess (PET-MAD or PET-OMat) where that lies near the starting structure, and from the starting structure too where the guess goes far. A few collinear magnetic orders are tried wherever a moment survives, and the relaxation keeps the starting symmetry unless such an order lowers it. All this is at 0 K, for perfectly ordered crystals, without zero-point energy, spin–orbit coupling, a Hubbard U or long-range dispersion forces. Here r²SCAN relaxes each crystal first and searches its magnetic orders. PBE0 then relaxes it again on a coarser k-mesh, and its energy is corrected to the usual mesh by the change that r²SCAN shows between the two. In HSE06, where we tested it, that leaves an error of about 2 meV per atom in an insulator, and up to 20 in a metal. Where both functionals give a crystal no moments and a gap of over 0.15 eV, and r²SCAN shows that the coarser mesh displaces its structure, that is corrected in the same way."}, "structure": {"cell": {"a": 8.753, "c": 10.216}, "sites": [["Sc", "18f", 0.0426, 0.2673, 0.2052], ["Cr", "3a", 0, 0, 0], ["Cr", "3b", 0, 0, 0.5], ["O", "18f", 0.0253, 0.2088, 0.4011], ["O", "18f", 0.0273, 0.1865, 0.8786]], "relaxed_in": "PBE0", "starting_structure": "a calculated one from the Alexandria database", "before_relaxation": {"space_group": "R-3", "cell": {"a": 8.86, "c": 10.345}, "sites": [["Sc", "18f", 0.0423, 0.267, 0.2058], ["Cr", "3a", 0, 0, 0], ["Cr", "3b", 0, 0, 0.5], ["O", "18f", 0.025, 0.2104, 0.4011], ["O", "18f", 0.0273, 0.1868, 0.8772]]}}, "values": {"volume_Å3_per_atom": 11.3, "density_g_per_cm3": 4.16, "formation_energy_eV_per_atom": -3.415, "band_gap_eV": 5.81, "least_direct_gap_eV": 5.83, "magnetic_order": "antiferromagnetic", "net_spin_moment_μB_per_formula_unit": 0.0, "largest_atomic_spin_moment_μB": 2.47}, "notes_on_the_results": {"notes": ["Relaxed Sc₃CrO₆: space group R-3, 20 atoms in the primitive cell, 11.30 Å³ per atom, 4.16 g/cm³", "Neighbours: Sc has 6 O at 2.05 to 2.17 Å. Cr1 has 6 O at 1.97 Å [CrO₆ octahedron, angles 84 to 96°]. Cr2 has 6 O at 2.00 Å [CrO₆ octahedron, angles 83 to 97°]. O1 has 1 Cr at 2.00 Å and 3 Sc (1 at 2.05, 1 at 2.16 and 1 at 2.17 Å). O2 has 1 Cr at 1.97 Å and 3 Sc (1 at 2.09, 1 at 2.10 and 1 at 2.13 Å). The shortest Sc–Cr distance is 3.02 Å and Sc–Sc 3.22 Å.", "Formation energy: −3.415 eV per atom, from hcp Sc (space group P6_3/mmc, ferromagnetic in the lowest state that our search found in PBE0, unlike the real metal), antiferromagnetic bcc Cr (space group Im-3m) and O₂ molecules.", "Magnetism: undecided, since PBE0 can't rank its best parallel and opposed orders. The results here are for the one that is antiferromagnetic, with no net moment. Spins are opposed in half of the Cr1–Cr2 pairs at 5.11 Å and in half at 5.33 Å. The spins form (001) layers 1.7 Å apart, two up and two down. The moments within atomic spheres, whose radii are about 0.4 of each atom's shortest bond and so grow with it, are Cr1 ±2.41, Cr2 ±2.47 μB. r²SCAN searched the magnetic orders from seven collinear starts, and its best with opposed spins was then relaxed in PBE0, as were parallel spins. In PBE0 it lies 0.2 meV per Cr below them, which is too little to rank them. The order that can't be ranked against this one has a net moment. In r²SCAN itself, the best order with opposed spins lies 0.6 meV per Cr below parallel spins.", "r²SCAN had relaxed the crystal to 11.34 Å³ per atom.", "Band gap (PBE0): 5.81 eV, indirect. The least direct gap is 5.83 eV. That is in the zone of the magnetic cell, which is twice as large as the crystal's primitive cell and folds its bands. On this structure r²SCAN's gap is 3.05 eV, and its least direct gap is 3.07 eV."]}, "run_times": {"this_calculation": ["The learned potential PET-OMat, first guess at the structure, which DFT may not use (20 atoms): 12 s on 4 vCPUs (AMD EPYC).", "r²SCAN single point, 7 runs: from 6 s (20 atoms, 16 k-points, spin-polarised) to 20 s (40 atoms, 16 k-points, spin-polarised, light settings) on 4 vCPUs, summing to 78 s.", "r²SCAN single point, 10 runs (spin-polarised): from 6 s (20 atoms, 196 k-points) to 73 s (40 atoms, 98 k-points) on 16 vCPUs, summing to 3.3 min.", "r²SCAN relaxation (20 atoms, 54 k-points, spin-polarised, 4 steps): 5 s on 16 vCPUs (AMD EPYC).", "PBE0 single point, 2 runs (spin-polarised): 19 s (20 atoms, 16 k-points) and 36 s (40 atoms, 2×2×2 k-mesh) on 16 vCPUs (AMD EPYC).", "PBEsol+U single point, 2 runs (spin-polarised): 7 s (20 atoms, 3×3×3 k-mesh) and 16 s (40 atoms, 9 k-points) on 4 vCPUs (Intel Xeon).", "PBE0 single point, 2 runs (spin-polarised): 88 s (20 atoms, 16 k-points) and 4.8 min (40 atoms, 2×2×2 k-mesh) on 16 vCPUs.", "PBE0 relaxation, 2 runs (spin-polarised, 5 steps): 54 s (20 atoms, 16 k-points) and 83 s (40 atoms, 2×2×2 k-mesh) on 16 vCPUs (AMD EPYC).", "r²SCAN single point with band energies, 2 runs (40 atoms, 98 k-points, spin-polarised): 61 s (bands at 44 k-points) and 87 s (bands at 41 k-points) on 16 vCPUs.", "PBE0 single point with band energies (40 atoms, 16 k-points, bands at 2 k-points, spin-polarised): 2.4 min on 16 vCPUs (AMD EPYC).", "Together these used 4.9 vCPU-hours."]}}